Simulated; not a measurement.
{"formula": "La4Cu2N", "space_group": "I4/mmm", "property": "orbital make-up of the electronic states", "method": {"name": "r²SCAN, with Löwdin's projections of the states", "program": "our DFT code", "known_error": "In our tests on 61 crystals, our DFT code and VASP agreed within 0.05 eV on a centre and 1 point on a share nine times in ten, but another choice of orbitals often changes a share by 10 to 60% of itself, and typically moves a centre by 0.1 eV, or by 0.3 for an early metal's d and 0.7 for a metal's p."}, "notes": ["Our DFT code projects the states on free atoms' orbitals, made orthogonal by Löwdin's method, and our own script averages over energy, so counts and shares are approximate.", "A shell's centre is the mean energy of the middle 80% of its filled states, over all its element's atoms, and its marks are the means around their 10% and 90% points. Its count includes its share of the bonds, so a formally empty shell has one too.", "What a shell has below the lowest energy that is counted, as in the 2s bands of N, O and F, is left out, so its count can be short.", "Energies are from the Fermi level, and states are counted down to −12 eV. A shell may have gaps between its marks, so its centre is a mean and needn't be a level. Weight in a distant band can pull a mark far out, and the centre too.", "Densities of states are of both spins, and are converged to about 5%, except beside narrow peaks and in dips. Those at the Fermi level are averaged over about 0.1 eV, so beside a steep edge they take in its tail.", "The rest of the states lies in shells that aren't named, such as most elements' outer s, or in no orbital, as between the atoms. Most metals' empty p shells aren't projected on, so their neighbours' counts and shares take in part of that weight.", "The d shell of La is wide enough to take in part of the neighbours' states, so its weight in the filled states and at the Fermi level can be too high.", "The f shell of La is empty in the free atom, so its count is mixed in from other states, and its weight in the filled states and at the Fermi level depends much on the projection."], "structure": {"cell": {"a": 5.092, "c": 14.132}, "sites": [["La", "4c", 0, 0.5, 0], ["La", "4e", 0, 0, 0.1836], ["Cu", "4e", 0, 0, 0.3825], ["N", "2a", 0, 0, 0]], "relaxed_in": "r²SCAN", "starting_structure": "a calculated one from the Alexandria database"}, "values": {"filled_shells": {"La 5d": {"electrons_per_atom": 2.1, "centre_eV": -1.51, "lower_mark_eV": -3.6, "upper_mark_eV": -0.2}, "La 4f": {"electrons_per_atom": 0.2, "centre_eV": -1.78, "lower_mark_eV": -3.3, "upper_mark_eV": -0.2}, "Cu 3d": {"electrons_per_atom": 9.7, "centre_eV": -3.03, "lower_mark_eV": -3.3, "upper_mark_eV": -2.8}, "N 2p": {"electrons_per_atom": 3.9, "centre_eV": -2.88, "lower_mark_eV": -3.9, "upper_mark_eV": -1.8}}, "states_at_the_fermi_level_per_eV_per_atom": 0.91, "mean_states_per_eV_per_atom_in_ranges_from_the_fermi_level": {"−1.5 to 0 eV": 0.67, "−0.3 to 0 eV": 0.93, "0 to 0.3 eV": 0.85, "0 to 1.5 eV": 0.73}, "shares_at_the_fermi_level_percent": {"La 5d": 75, "La 4f": 6, "Cu 3d": 3, "N 2p": 1, "the rest": 15}, "states_at_the_fermi_level_per_eV_per_atom_of_its_element": {"La 5d": 1.19, "La 4f": 0.092, "Cu 3d": 0.097, "N 2p": 0.072}}, "ground_state": {"method": "r²SCAN", "program": "our DFT code", "energy_above_hull_meV_per_atom": 68, "magnetic_order": "none"}, "notes_on_the_results": {"notes": ["Within 1.5 eV of the Fermi level the density of states, per eV and atom and averaged over about 0.1 eV, is highest (1.54) at the upper end of that range. Within 1.5 eV of the Fermi level it is lowest (0.040) at the lower end of that range.", "The remaining notes are on the crystal's structure and ground state.", "Another structure of this formula, one from Alexandria in space group C2/m, lies 34 meV per atom below the crystal."]}, "run_times": {"this_property": ["Our DFT code, r²SCAN single point with density of states (7 atoms, 8×8×8 k-mesh, 14×14×14 k-mesh for the density of states): 27 s on 16 vCPUs (Intel Xeon)."]}}